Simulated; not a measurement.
{"formula": "YNi5Al7", "space_group": "Imm2", "property": "relaxed structure and formation energy", "method": {"name": "r²SCAN", "program": "dft", "known_error": "On alloys and other crystals with few anions or none in our tests, it missed measured formation enthalpies by 0.05 eV per atom and volumes by 1.5% on average. Its competing phases and elements may have used any of our builds. Put on one zero, their energies agreed within 0.13 meV per atom in nine of ten, but about one magnetic run in fifty ended in another state."}, "notes": ["A learned potential took the relaxation's first steps, and DFT finished it. No distortion of lower symmetry was looked for, except any that an order of spins or orbitals brings, so the crystal may be unstable against one.", "The hull is built from a list of measured and predicted phases of these elements, in the same method. Most of those were relaxed by a learned potential and then loosely by DFT, which in a few left the potential's cell as it was.", "In our tests the cohesive energies of 22 transition metals missed by 0.4 eV per atom on average, and a compound carries its elements' errors in proportion.", "The states at the Fermi level are averaged over about 0.1 eV.", "A label such as Ni1 counts that element's sites, in the structure's order.", "The formation energy is relative to hcp Y (ferromagnetic in r²SCAN, unlike the real metal; the moments lower that metal by about 40 meV per Y atom), ferromagnetic fcc Ni and fcc Al.", "Our list of phases has no other structure of this formula, so none was compared."], "values": {"formation_energy_eV_per_atom": -0.609, "energy_above_hull_meV_per_atom": 60, "cohesive_energy_eV_per_atom": 4.65, "band_gap_eV": 0.0, "states_at_fermi_level_per_eV_per_atom": 0.32, "unenhanced_sommerfeld_coefficient_mJ_per_K2_per_mol_of_atoms": 0.76, "density_g_per_cm3": 5.3, "volume_Å3_per_atom": 13.77, "magnetic_order": "none", "dimensions_of_bonding": 3, "is_polar": true, "nearest_neighbours_Å": {"Ni–Al": 2.42, "Al–Al": 2.64, "Y–Al": 2.84}, "neighbours": {"Y": "10 Al at 2.84 to 3.15 Å and 10 Ni (2 at 3.11, 4 at 3.22 and 4 at 3.28 Å)", "Ni1": "6 Al (2 at 2.53, 2 at 2.57 and 2 at 2.65 Å), 4 Ni at 2.56 Å and 2 Y at 3.11 Å [distorted icosahedron]", "Ni2": "7 Al at 2.42 to 2.67 Å, 3 Ni (1 at 2.45, 1 at 2.49 and 1 at 2.56 Å) and 2 Y at 3.22 and 3.28 Å [icosahedron]", "Al1": "4 Ni at 2.56 Å, 9 Al (5 at 2.64 to 2.78 and 4 at 3.15 Å) and 1 Y at 2.96 Å", "Al2": "7 Al (1 at 2.64, 2 at 2.88 and 4 at 3.05 Å), 6 Ni at 2.65 Å and 1 Y at 2.84 Å", "Al3": "4 Ni at 2.42 Å, 6 Al (2 at 2.67, 2 at 2.69 and 2 at 2.78 Å) and 2 Y at 3.15 Å [distorted icosahedron]", "Al4": "5 Ni (2 at 2.42, 2 at 2.52 and 1 at 2.57 Å), 5 Al at 2.69 to 2.88 Å and 2 Y at 3.06 Å [distorted icosahedron]", "Al5": "5 Ni (2 at 2.49, 1 at 2.53 and 2 at 2.67 Å), 8 Al at 2.65 to 3.15 Å and 1 Y at 2.98 Å"}, "lowest_mixture_of_other_formulas": [{"formula": "Ni3Al4", "space_group": "Ia-3d", "share_of_atoms": 0.538, "formation_energy_eV_per_atom": -0.654, "structure_is_from": "the Materials Project"}, {"formula": "YNi2Al3", "space_group": "P6/mmm", "share_of_atoms": 0.462, "formation_energy_eV_per_atom": -0.686, "structure_is_from": "the Materials Project"}], "energy_above_that_mixture_meV_per_atom": 60}, "structure": {"cell": {"a": 4.943, "b": 8.594, "c": 8.43}, "sites": [["Y", "2a", 0, 0, 0], ["Ni", "2b", 0, 0.5, 0.276], ["Ni", "8e", 0.2481, 0.2587, 0.7528], ["Al", "2a", 0, 0, 0.3506], ["Al", "2a", 0, 0, 0.6634], ["Al", "2b", 0, 0.5, 0.7309], ["Al", "4d", 0, 0.2908, 0.4937], ["Al", "4d", 0, 0.346, 0.0203]], "relaxed_in": "r²SCAN", "before_relaxation": {"source": "a calculated one from the Alexandria database", "space_group": "Imm2", "cell": {"a": 4.999, "b": 8.658, "c": 8.486}, "sites": [["Y", "2a", 0, 0, 0], ["Ni", "2b", 0, 0.5, 0.2742], ["Ni", "8e", 0.248, 0.2593, 0.7523], ["Al", "2a", 0, 0, 0.3506], ["Al", "2a", 0, 0, 0.6632], ["Al", "2b", 0, 0.5, 0.7307], ["Al", "4d", 0, 0.2923, 0.4928], ["Al", "4d", 0, 0.3452, 0.0193]]}}, "notes_on_the_results": {"notes": ["The relaxed crystal is itself among the listed phases, one from Alexandria.", "No lower state came from starting with parallel spins."]}, "run_times": {"relaxation_and_ground_state": ["The learned potential PET-OMat, first guess at the structure, which DFT may not use (13 atoms): 7 s on 4 vCPUs (AMD EPYC).", "r²SCAN single point, 4 runs (13 atoms): from 12 s (180 k-points, light settings) to 26 s (180 k-points, spin-polarised, light settings) on 4 vCPUs (AMD EPYC), summing to 79 s.", "r²SCAN single point (13 atoms, 500 k-points): 10 s on 16 vCPUs (AMD EPYC).", "r²SCAN relaxation, 2 runs (13 atoms): 12 s (256 k-points, 5 steps) and 13 s (500 k-points, 3 steps) on 16 vCPUs (AMD EPYC).", "r²SCAN single point with band energies (13 atoms, 256 k-points, bands at 228 k-points): 21 s on 16 vCPUs (AMD EPYC).", "Together these used 21 vCPU-minutes."]}}